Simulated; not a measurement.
{"formula": "RbMoO3(IO3)", "space_group": "Pna2_1", "property": "point defect", "of": {"defect": "Nb on Mo's site"}, "method": {"name": "HSE06 supercell at one k-point, with the atoms held where r²SCAN left them after a search in PBEsol, and corrected for its size", "program": "VASP 6.6.1, with our DFT code for the band gap and the permittivities, and pydefect 0.10.1 for the correction"}, "notes": ["Charges from +1 to −1 were calculated, in a supercell of 72 atoms whose images lie 10.7 Å apart. There, at one mean-value k-point, away from Γ, VASP relaxed nine defect structures with PBEsol, and then, with r²SCAN, the best at each charge that the defect held. A relaxation stops, often at its first step in the second functional, once it is predicted to gain under 4 meV more in the first or 8 meV in the second, and that gain is counted. One that runs out of steps may have up to 50 meV left. The size correction (after Kumagai and Oba) uses a static permittivity of 9 to 22 by axis.", "Where Nb has a partly filled d or f shell, its levels are less sure, since its structures and spins come from semilocal functionals, and a hybrid too can misplace such a shell.", "This Nb has no valence electron left to give once the defect's charge is −1, so at +1 the further holes are on the host's atoms. Only the nearest neighbours are listed, so longer bonds may be left out.", "In such a compound of Mo, HSE06's gap may be too wide as well as too narrow, and the levels' depths err with it.", "The remaining notes are on the crystal's structure and ground state.", "The gap in r²SCAN is typically 20 to 30% too narrow, by our tests."], "caution": "Some of these results are doubtful; see the notes after them.", "values": {"host_band_gap_eV": 3.76, "stable_charges": null, "transition_levels": [{"charges": "+1/-1", "above_valence_band_eV": null, "below_conduction_band_eV": null}]}, "structure": {"cell": {"a": 7.744, "b": 10.315, "c": 7.38}, "sites": [["Rb", "4a", 0.0198, 0.1193, 0], ["Mo", "4a", 0.0073, 0.4697, 0.2326], ["I", "4a", 0.2219, 0.7407, 0.0678], ["O", "4a", 0.0611, 0.5183, 0.9744], ["O", "4a", 0.0717, 0.1556, 0.5623], ["O", "4a", 0.1319, 0.6516, 0.6687], ["O", "4a", 0.1359, 0.6596, 0.2705], ["O", "4a", 0.2016, 0.3916, 0.2653], ["O", "4a", 0.2193, 0.39, 0.684]], "relaxed_in": "r²SCAN", "starting_structure": "a measured one from the Crystallography Open Database"}, "ground_state": {"method": "r²SCAN", "program": "our DFT code", "energy_above_hull_meV_per_atom": 0, "magnetic_order": "none"}, "notes_on_the_results": {"notes": ["VASP then ran HSE06 on four of the defect's structures and on the perfect cell, with the atoms held. Those are the states that were stable in r²SCAN or might become so, with any other spin that lay lowest in PBEsol but that neither of the two could hold, and the hybrid hasn't tested any other charge. The valence-band top is the perfect cell's highest level, moved by r²SCAN's step from its k-point to the true top, and the gap of 3.8 eV is HSE06's by our DFT code. These values leave out spin–orbit coupling, which hardly changes the ground state's gap.", "The study in r²SCAN has these doubts. At a charge of +1, but for the move of the valence-band top to HSE06's, holes are bound hardly more deeply than in the perfect crystal, if at all, and may lie on the host. So that charge isn't counted. Whether a charge more positive than −1 is stable isn't known, since that turns on an energy that this method can't give. The hybrid ran only on its structures, so a level beside a charge of +1 isn't settled here either.", "As the Fermi level rises through the gap, the defect's charge seems to go from +1 to −1. (+1/−1) isn't settled, and came out 1.24 eV above the valence-band top and 2.52 eV below the conduction-band bottom. It takes more than one electron at once (negative U), and there the charge 0 lies 0.19 eV higher.", "Counting from the valence-band top, the study from r²SCAN's energies, in the same gap, has (+1/−1) at 1.30 eV. Not all of that study's levels are settled.", "At a charge of −1, it has 4 O at 1.79 to 2.08 Å, where Mo had 4 O at 1.72 to 2.01 Å. At a charge of +1, it has 4 O at 1.77 to 2.05 Å, where Mo had 4 O at 1.72 to 2.01 Å, and 3 O atoms have moved 0.7 to 0.9 Å off their sites.", "At a charge of 0, HSE06 leaves a force of 1.6 eV/Å, net of any in the perfect cell, on an atom of a localised state that misses being stable by 0.19 eV, so that state might gain up to some tenths of an eV by relaxing."], "on_the_method": {"known_error": "Only two deep acceptors' levels were checked, which were 0.06 and 0.13 eV deeper than measured."}}, "run_times": {"this_property": ["Our DFT code, r²SCAN single point (36 atoms, 3×3×3 k-mesh): 49 s on 4 vCPUs (Intel Xeon).", "Our DFT code, HSE06 single point with band energies (36 atoms, 3×3×3 k-mesh, bands at 2 k-points): 3.5 min on 32 vCPUs (Intel Xeon).", "Our DFT code, r²SCAN single point with band energies (36 atoms, 32 k-points, bands at 4 k-points): 21 s on 16 vCPUs (Intel Xeon).", "Our DFT code, r²SCAN DFPT Γ-point phonons, permittivity and Born charges with their ground state (36 atoms, 36 k-points, further k-points of its own for the field's response): 7.3 min on 16 vCPUs (Intel Xeon).", "pydefect, finite-size charge corrections, 20 runs: 2 to 4 s each on 4 vCPUs, summing to 45 s.", "Its runs, timed or not, include those on the perfect crystal, and the semilocal search for the defect's structures."]}}